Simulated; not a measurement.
{"formula": "KNdGeS4", "space_group": "P2_1", "property": "phonon spectrum", "method": {"name": "harmonic phonons by finite displacements in r²SCAN+rVV10", "program": "Our DFT code for the forces and phonopy 4.13 for the interpolation, with our own scripts for the force constants and sums", "known_error": "In our tests of r²SCAN on insulators without moments, the highest optical frequency at Γ, without any longitudinal shift, was typically 1.3% from the measured one (91 crystals) and the entropy at 298 K 1.2% (62), with nine in ten within about 6 and 4%, but one soft polar mode was 30% too low."}, "notes": ["The force constants are from frozen waves at 8 distinct wavevectors, on a superlattice that is at least 13 Å across.", "The LO–TO splitting is from Born charges and ε∞ found by perturbation theory in our DFT code with r²SCAN.", "The optical frequencies at Γ are without the shift of the longitudinal modes.", "The sums over the modes are given whether or not the crystal survives to each temperature, and leave out anharmonicity and thermal expansion.", "The sums also lack the part of the 4f electrons that are held in the core.", "An instability between the calculated wavevectors could be missed, as could a weak one to a uniform strain.", "The Debye temperature is that of a Debye spectrum with the same mean frequency, and can lie far from the usual one, which rests on the sound waves.", "The dispersion's lines are in the reciprocal axes of the conventional cell, and run from Γ up to the wave that doubles the primitive cell. A point with * is interpolated, which is least sure for the lowest branches, and can make a real mode imaginary. At ζ = 0 the longitudinal modes have their shift for that direction.", "Wavevectors q are in the reciprocal axes of the conventional cell.", "Our tests of these vibrations against measurement had no crystal with a partly filled 4f shell in the core.", "The remaining notes are on the crystal's structure and ground state.", "Nd is calculated as trivalent, with its 4f electrons held in the core, so their moment and levels are left out. Its PAW file is pslibrary's, regenerated with an added f projector that was set by agreement with VASP.", "The gap in r²SCAN+rVV10 is usually too narrow, but the 4f levels that are left out, above all Pr's and Tb's, can really lie inside a wide gap, and make the real one narrower still."], "values": {"has_imaginary_modes": false, "highest_frequency_cm-1": 444, "optical_frequencies_at_gamma_cm-1": [72, 74, 74, 80, 81, 82, 88, 90, 106, 107, 117, 121, 126, 130, 135, 142, 147, 149, 157, 172, 186, 195, 197, 206, 216, 230, 233, 247, 247, 263, 274, 377, 380, 381, 384, 399, 405, 421, 423], "highest_longitudinal_frequency_at_gamma_cm-1": 444, "frequencies_at_zone_boundary_cm-1": {"q = (0, 0, 1/2)": [24, 30, 47, 63, 66, 79, 82, 83, 87, 90, 98, 101, 106, 116, 121, 124, 131, 142, 143, 146, 151, 156, 175, 184, 197, 198, 206, 213, 230, 234, 248, 255, 263, 280, 377, 381, 381, 384, 399, 412, 425, 427], "q = (1/2, 0, 1/2)": [39, 42, 48, 50, 72, 77, 85, 85, 89, 94, 96, 105, 111, 114, 115, 124, 126, 134, 137, 139, 147, 172, 185, 190, 191, 196, 205, 214, 233, 236, 244, 257, 271, 279, 377, 379, 381, 383, 398, 404, 423, 444], "q = (1/2, 0, 0)": [45, 54, 58, 60, 71, 76, 78, 81, 88, 89, 97, 104, 110, 110, 119, 122, 125, 131, 139, 141, 148, 171, 181, 188, 192, 198, 205, 216, 228, 238, 240, 262, 273, 282, 377, 379, 381, 383, 399, 403, 431, 435], "q = (0, 1/2, 0)": [45, 45, 51, 51, 72, 72, 79, 79, 83, 83, 102, 102, 115, 115, 130, 130, 135, 135, 143, 143, 165, 165, 185, 185, 209, 209, 211, 211, 232, 232, 248, 248, 259, 259, 375, 375, 392, 392, 411, 411, 419, 419], "q = (0, 1/2, 1/2)": [48, 48, 54, 54, 74, 74, 82, 82, 84, 84, 103, 103, 113, 113, 127, 127, 134, 134, 144, 144, 164, 164, 183, 183, 210, 210, 213, 213, 231, 231, 248, 248, 258, 258, 375, 375, 392, 392, 408, 408, 421, 421], "q = (1/2, 1/2, 0)": [54, 54, 60, 60, 71, 71, 80, 80, 91, 91, 102, 102, 109, 109, 125, 125, 133, 133, 140, 140, 178, 178, 188, 188, 203, 203, 209, 209, 229, 229, 248, 248, 262, 262, 374, 374, 392, 392, 405, 405, 425, 425], "q = (1/2, 1/2, 1/2)": [57, 57, 62, 62, 69, 69, 76, 76, 92, 92, 104, 104, 112, 112, 119, 119, 134, 134, 141, 141, 178, 178, 188, 188, 204, 204, 210, 210, 228, 228, 247, 247, 262, 262, 374, 374, 391, 391, 405, 405, 427, 427]}, "dispersion_cm-1": {"(ζ, 0, 0)": {"ζ = 0": [0, 0, 0, 72, 74, 74, 81, 81, 83, 88, 90, 106, 107, 117, 121, 127, 131, 135, 147, 149, 152, 167, 172, 186, 195, 197, 207, 216, 230, 245, 247, 263, 264, 288, 377, 381, 382, 384, 399, 407, 423, 436], "ζ = 1/4*": [27, 31, 50, 69, 72, 73, 76, 81, 85, 88, 93, 105, 106, 115, 121, 121, 130, 135, 142, 145, 152, 164, 180, 185, 196, 198, 206, 216, 230, 240, 242, 264, 269, 286, 377, 380, 381, 384, 399, 405, 426, 436], "ζ = 1/2": [45, 54, 58, 60, 71, 76, 78, 81, 88, 89, 97, 104, 110, 110, 119, 122, 125, 131, 139, 141, 148, 171, 181, 188, 192, 198, 205, 216, 228, 238, 240, 262, 273, 282, 377, 379, 381, 383, 399, 403, 431, 435]}, "(0, ζ, 0)": {"ζ = 0": [0, 0, 0, 72, 74, 75, 80, 81, 82, 88, 104, 107, 107, 118, 121, 126, 131, 135, 142, 147, 149, 157, 173, 186, 195, 206, 215, 216, 233, 243, 247, 249, 263, 274, 377, 380, 384, 395, 405, 408, 421, 423], "ζ = 1/4*": [21, 27, 45, 70, 71, 74, 75, 81, 83, 84, 101, 105, 110, 121, 125, 127, 132, 135, 143, 146, 156, 162, 176, 186, 199, 205, 214, 216, 232, 240, 247, 250, 260, 268, 376, 377, 388, 394, 407, 410, 421, 421], "ζ = 1/2": [45, 45, 51, 51, 72, 72, 79, 79, 83, 83, 102, 102, 115, 115, 130, 130, 135, 135, 143, 143, 165, 165, 185, 185, 209, 209, 211, 211, 232, 232, 248, 248, 259, 259, 375, 375, 392, 392, 411, 411, 419, 419]}, "(0, 0, ζ)": {"ζ = 0": [0, 0, 0, 72, 74, 74, 80, 81, 82, 88, 90, 106, 107, 117, 121, 126, 131, 142, 147, 149, 156, 157, 172, 187, 195, 197, 206, 216, 230, 234, 247, 255, 263, 280, 377, 381, 381, 384, 399, 412, 423, 430], "ζ = 1/4*": [16, 20, 32, 67, 71, 77, 79, 82, 84, 90, 92, 104, 106, 116, 122, 126, 128, 142, 145, 148, 153, 157, 174, 185, 196, 197, 206, 214, 230, 234, 247, 255, 263, 280, 377, 381, 381, 384, 399, 412, 424, 429], "ζ = 1/2": [24, 30, 47, 63, 66, 79, 82, 83, 87, 90, 98, 101, 106, 116, 121, 124, 131, 142, 143, 146, 151, 156, 175, 184, 197, 198, 206, 213, 230, 234, 248, 255, 263, 280, 377, 381, 381, 384, 399, 412, 425, 427]}}, "density_of_states": {"bin_width_cm-1": 25, "percent_of_modes": [0, 4, 9, 12, 12, 11, 4, 7, 7, 7, 6, 1, 0, 0, 1, 9, 6, 2]}, "mean_frequency_cm-1": 193, "mean_frequency_by_element_cm-1": {"K": 98, "Nd": 106, "Ge": 216, "S": 233}, "debye_temperature_of_the_mean_frequency_K": 370, "widest_gap_cm-1": 85, "branch_groups": [{"branches": 28, "range_cm-1": [0, 216], "kinetic_energy_percent": {"S": 45, "K": 21, "Nd": 20, "Ge": 13}}, {"branches": 6, "range_cm-1": [225, 289], "kinetic_energy_percent": {"S": 89}}, {"branches": 8, "range_cm-1": [374, 444], "kinetic_energy_percent": {"S": 75, "Ge": 24}}], "zero_point_energy_meV_per_atom": 35.9, "vibrational_free_energy_meV_per_atom": {"50 K": 35, "100 K": 31, "200 K": 12, "298 K": -17, "600 K": -149, "1000 K": -382}, "vibrational_entropy_J_per_K_mol_atoms": {"50 K": 4.2, "100 K": 11.8, "200 K": 24.2, "298 K": 32.9, "600 K": 49.4, "1000 K": 62.0}, "isochoric_heat_capacity_J_per_K_mol_atoms": {"50 K": 7.5, "100 K": 14.6, "200 K": 20.7, "298 K": 22.8, "600 K": 24.4, "1000 K": 24.7}, "isochoric_specific_heat_at_298_K_J_per_g_K": 0.415, "mean_on_site_force_constant_N_per_m": {"K": 25, "Nd": 126, "Ge": 284, "S": 125}, "rms_displacement_along_one_axis_at_298_K_Å": {"K": 0.165, "Nd": 0.107, "Ge": 0.105, "S": 0.121}, "rms_displacement_along_one_axis_at_0_K_Å": {"K": 0.07, "Nd": 0.039, "Ge": 0.043, "S": 0.056}, "rms_displacement_by_axis_at_298_K_Å": {"K": {"a": 0.174, "b": 0.185, "c": 0.127}, "Nd": {"a": 0.098, "b": 0.11, "c": 0.11}, "Ge": {"a": 0.096, "b": 0.105, "c": 0.11}, "S": {"a": 0.114, "b": 0.129, "c": 0.117}}}, "structure": {"cell": {"a": 6.591, "b": 6.696, "c": 8.566, "beta": 107.71}, "sites": [["K", "2a", 0.2331, 0, 0.4353], ["Nd", "2a", 0.2706, 0.0131, 0.9467], ["Ge", "2a", 0.2804, 0.4831, 0.1843], ["S", "2a", 0.0823, 0.4804, 0.3467], ["S", "2a", 0.0818, 0.4322, 0.9273], ["S", "2a", 0.4767, 0.7433, 0.7693], ["S", "2a", 0.4833, 0.7525, 0.2157]], "relaxed_in": "r²SCAN+rVV10", "starting_structure": "a calculated one from the Materials Project"}, "ground_state": {"method": "r²SCAN+rVV10", "program": "our DFT code", "energy_above_hull_meV_per_atom": 0, "magnetic_order_without_4f_moments": "none"}, "notes_on_the_results": {"notes": ["The zone's boundary is listed only where a wave doubles the cell. The softest mode there has 43% of its kinetic energy on Nd, 34% on S and 20% on Ge, and moves the atoms mostly along b."]}, "run_times": {"this_property": ["Our DFT code, r²SCAN+rVV10 single point (14 atoms, 48 k-points): 35 s on 4 vCPUs (AMD EPYC).", "Our DFT code, r²SCAN+rVV10 single point, 189 runs: from 9 s (14 atoms, 48 k-points) to 40 s (28 atoms, 24 k-points) on 16 vCPUs (AMD EPYC), summing to 69 min.", "Our DFT code, r²SCAN DFPT permittivity and Born charges with their ground state (14 atoms, 48 k-points, 128-point k-mesh for the field's response in a reduced basis, 384-point k-mesh for the sum of the electric susceptibility): 2.5 min on 16 vCPUs (AMD EPYC).", "phonopy, phonon spectrum and thermal properties from given force constants (14 atoms): 4 s on 4 vCPUs (AMD EPYC).", "phonopy, phonon density of states from given force constants (14 atoms): 3 s on 4 vCPUs (AMD EPYC).", "phonopy, phonon dispersion from given force constants (14 atoms): 2 s on 4 vCPUs (AMD EPYC).", "Together these used 19 vCPU-hours."]}}